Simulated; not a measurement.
{"formula": "Cs4AuIBr2", "space_group": "P2/m", "property": "electric field gradients and quadrupole couplings", "method": {"name": "r²SCAN+rVV10", "program": "dft", "known_error": "These runs use's own PAW data, which differ from the ground state's."}, "notes": ["The gradients are for atoms at rest. Vzz is the tensor's principal value of largest size. A coupling is the size of eQVzz/h, for the isotope's tabulated quadrupole moment Q (Stone, IAEA, INDC(NDS)-0833, 2021). A site's number counts its element's sites in the structure's order.", "Spin–orbit coupling is left out, which can move the gradients at and beside Au and I. In our tests it moved some heavy elements' by next to nothing, and Bi's in Bi₂Se₃ by over half.", "The remaining notes are on the crystal's structure and ground state.", "In our tests on compounds of Rh, Ir, Pd, Pt or Au with oxygen or a halogen, the gap in r²SCAN+rVV10 was typically 30 to 50% narrower than HSE06's, which may itself be too wide."], "caution": "Some of these results are doubtful; see the notes after them.", "structure": {"cell": {"a": 8.965, "b": 5.175, "c": 8.995, "beta": 109.39}, "sites": [["Cs", "2m", 0.2376, 0, 0.738], ["Cs", "2n", 0.2443, 0.5, 0.2561], ["Au", "1a", 0, 0, 0], ["I", "1e", 0.5, 0.5, 0], ["Br", "1f", 0, 0.5, 0.5], ["Br", "1g", 0.5, 0, 0.5]], "relaxed_in": "r²SCAN+rVV10", "starting_structure": "a calculated one from the Alexandria database"}, "values": {"sites": {"Cs1": {"Vzz_1e21_V_per_m2": 2.19, "asymmetry": 0.1, "isotope": "133Cs", "quadrupole_coupling_size_MHz": 0.181, "highest_NQR_line_MHz": 0.039}, "Cs2": {"Vzz_1e21_V_per_m2": -2.14, "asymmetry": 0.06, "isotope": "133Cs", "quadrupole_coupling_size_MHz": 0.178, "highest_NQR_line_MHz": 0.038}, "Au": {"Vzz_1e21_V_per_m2": 1.0, "asymmetry": 0.8, "Vzz_axis": "at 44° to its shortest bond (to Cs)", "isotope": "197Au", "quadrupole_coupling_size_MHz": 13.3, "highest_NQR_line_MHz": 7.33}, "I": {"Vzz_1e21_V_per_m2": -0.84, "asymmetry": 0.8, "isotope": "127I", "quadrupole_coupling_size_MHz": 14.0, "highest_NQR_line_MHz": 3.82}, "Br1": {"Vzz_1e21_V_per_m2": -0.38, "asymmetry": 0.75, "isotope": "79Br", "quadrupole_coupling_size_MHz": 2.85, "highest_NQR_line_MHz": 1.56}, "Br2": {"Vzz_1e21_V_per_m2": 0.66, "asymmetry": 0.89, "isotope": "79Br", "quadrupole_coupling_size_MHz": 4.95, "highest_NQR_line_MHz": 2.78}}}, "ground_state": {"method": "r²SCAN+rVV10", "program": "dft", "energy_above_hull_meV_per_atom": 66, "magnetic_order": "none"}, "notes_on_the_results": {"notes": ["By Löwdin's projections in the DFT code, Au's d orbitals hold 9.85 electrons, and dxy + dx²−y² − (dxz + dyz)/2 − dz² is 0.00, with z along the axis of Vzz. These counts move charge from anions to cations, so they compare only between sites with like neighbours, and to about 0.03 electron. A positive imbalance makes Vzz more positive, but uneven p orbitals, which aren't counted, often outweigh it.", "The gradient at Au is less sure than the known error says. Those of linear gold(I) were 11 to 38% too small, and those of square-planar gold(III) up to 1.9 mm/s off, most of all where the measured one is near zero.", "Where the asymmetry is near 1, Vzz's sign and axis say little."]}, "run_times": {"this_property": ["r²SCAN+rVV10 single point with electric field gradients (8 atoms, 120 k-points): 45 s on 4 vCPUs (Intel Xeon).", "r²SCAN+rVV10 single point (8 atoms, 120 k-points): 76 s on 4 vCPUs (Intel Xeon).", "Together these used 8.1 vCPU-minutes."]}}